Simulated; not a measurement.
{"formula": "CaAg2F8", "space_group": "I422", "property": "large polarons", "method": {"name": "r²SCAN, by Fröhlich's model and Feynman's solution of it, from the band masses, the Born charges and the vibrations at Γ", "program": "dft", "known_error": "In our tests on six simple semiconductors and halides, the electrons' coupling lay within 20% of the value that follows from measurements in five (listed by Devreese, arXiv:cond-mat/0004497) and was half of it in CuCl (whose measured phonon we took from memory), and holes, edges of d or f bands and compounds of Pb, Bi or Po weren't tested."}, "notes": ["Masses are in electron masses, at the polar phonons' energy from each band edge, and α is the Fröhlich coupling. The model leaves out short-range forces, which can trap a carrier whatever its α.", "Here k is in the reciprocal vectors of the cell that is given.", "The remaining notes are on the crystal's structure and ground state.", "In our tests on oxides and fluorides of Cu or Ag that is beyond divalent, the gap in r²SCAN was typically 45 to 65% narrower than HSE06's, which may itself be too wide."], "caution": "The crystal's structure or ground state is in some doubt; see the notes after the results.", "structure": {"cell": {"a": 5.5, "c": 10.569}, "sites": [["Ag", "4d", 0, 0.5, 0.25], ["Ca", "2a", 0, 0, 0], ["F", "16k", 0.1873, 0.3293, 0.6243]], "relaxed_in": "r²SCAN", "starting_structure": "a calculated one from the Open Quantum Materials Database"}, "values": {"electron_frohlich_coupling": 5.53, "electron_polaron_binding_meV": null, "electron_polaron_mass_m_e": null, "hole_frohlich_coupling": 5.44, "hole_polaron_binding_meV": 258, "hole_polaron_mass_m_e": null, "mean_longitudinal_polar_phonon_meV": 43}, "ground_state": {"method": "r²SCAN", "program": "dft", "energy_above_hull_meV_per_atom": 6, "magnetic_order": "none"}, "notes_on_the_results": {"notes": ["ε∞ is 2.74 and ε₀ is 5.21, and 1/ε∞ − 1/ε₀, as a mean over directions, is 0.173. The longitudinal polar modes that screen most lie between 24 and 77 meV. One mean stands for them only roughly.", "Electrons, at the zone-boundary point k = (0.5, 0.5, 0): the conductivity mass is 2.6, and α uses ⟨√m⟩² = 3.0. Summed over the polar modes, α is 5.53, and with a mean phonon of 43 meV the length √(ħ/2mω) is 5.4 Å. The polaron is bound by 263 meV, and its mass is 25. With the band's anisotropy, the coupling is taken to add to the polaron's mass as α = 6.51 would in a round band. By direction and band, the masses run from about 1.3 to 8.0 or more, so one mass stands for them only roughly. The polaron's binding and mass count as no value, since so strongly coupled a carrier may well trap itself and hop, which a large polaron's model doesn't describe.", "Holes, at the zone-boundary point k = (0, 0, 1): the conductivity mass is 2.8, and α uses ⟨√m⟩² = 3.1. Summed over the polar modes, α is 5.44, and with a mean phonon of 44 meV the length √(ħ/2mω) is 5.3 Å. The polaron is bound by 258 meV, and its mass is 20. With the band's anisotropy, the coupling is taken to add to the polaron's mass as α = 6.01 would in a round band. By direction and band, the masses run from about 2.1 to 6.9 or more, so one mass stands for them only roughly. The polaron's mass counts as no value, since at so strong a coupling it rises steeply with any error in α, and the carrier may trap itself. Another valley at the zone-boundary point k = (0.5, 0.5, 0), 0.07 eV further from the gap, is left out.", "The remaining notes are on the crystal's structure and ground state.", "The crystal lies 6 meV per atom above another structure of this formula, one built by analogy with a form of HgAu₂F₈, in space group P4/mcc."]}, "run_times": {"this_property": ["r²SCAN DFPT Γ-point phonons, permittivity and Born charges with their ground state (11 atoms, 5×5×5 k-mesh, further k-points of its own for the field's response): 24 s on 16 vCPUs (AMD EPYC).", "r²SCAN single point with band energies, 5 runs (11 atoms, 75 k-points): from 10 s (bands at 1 k-point) to 24 s (bands at 49 k-points) on 4 vCPUs (Intel Xeon), summing to 82 s.", "Together these used 12 vCPU-minutes."]}}